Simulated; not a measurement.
{"formula": "La4NiSn2", "space_group": "P2_1/m", "property": "plasma frequency and Fermi velocity", "method": {"name": "r²SCAN", "program": "The DFT code and BoltzTraP2 26.3.1", "known_error": "In our tests on 28 metals, its plasma frequencies missed the measured ones by 13% in the median and were mostly too high, most of all in the magnets Fe and FeSn, at 1.7 and 2.6 times the measured."}, "notes": ["BoltzTraP2 interpolated the bands from 2680 irreducible k-points. The sums over the Fermi surface are at 300 K, without spin–orbit coupling. The plasma frequency is Drude's, unscreened. All electrons are taken to have one mean free path λ, which isn't calculated. Correlations that make electrons heavier are left out."], "values": {"plasma_frequency_eV": 1.58, "rms_fermi_velocity_1e5_m_per_s": 2.3, "resistivity_times_mean_free_path_1e-16_ohm_m2": 49.0, "lowest_plasma_frequency_eV": 1.38, "highest_plasma_frequency_eV": 1.79, "resistivity_times_mean_free_path_along_best_axis_1e-16_ohm_m2": 39.0, "resistivity_times_mean_free_path_along_worst_axis_1e-16_ohm_m2": 61.3}, "structure": {"cell": {"a": 6.649, "b": 7.085, "c": 9.697, "beta": 105.86}, "sites": [["La", "2e", 0.1965, 0.25, 0.1003], ["La", "2e", 0.7108, 0.25, 0.5988], ["La", "4f", 0.2744, 0.0029, 0.7534], ["Ni", "2e", 0.4692, 0.25, 0.3453], ["Sn", "2e", 0.1471, 0.25, 0.4432], ["Sn", "2e", 0.6859, 0.25, 0.9426]], "relaxed_in": "r²SCAN", "starting_structure": "a calculated one from the Alexandria database"}, "ground_state": {"method": "r²SCAN", "program": "dft", "energy_above_hull_meV_per_atom": 71, "magnetic_order": "none"}, "notes_on_the_results": {"notes": ["The plasma frequency is 1.79 eV at 14° from [10−1], 1.54 along b and 1.38 at 8° from [101], with a root mean square of 1.58. On their own k-mesh, these sums have 0.57 states per eV and atom at the Fermi level.", "The resistivity times λ is 39.0 × 10⁻¹⁶ Ω m² at 14° from [10−1], 51.7 along b and 61.3 at 7° from [101], with a harmonic mean of 49.0."]}, "run_times": {"this_property": ["r²SCAN single point with band energies, 11 runs (14 atoms, 112 k-points): from 40 s (bands at 63 k-points) to 3.5 min (bands at 893 k-points) on 16 vCPUs (Intel Xeon), summing to 18 min.", "BoltzTraP2, band interpolation and Boltzmann transport, 5 runs (14 atoms, 8 bands): from 2 s (144 irreducible k-points) to 39 s (2,680 irreducible k-points) on 4 vCPUs (AMD EPYC), summing to 54 s.", "Together these used 4.9 vCPU-hours."]}}